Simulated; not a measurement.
{"formula": "Mg3TcN4", "space_group": "Pmn2_1", "property": "orbital make-up of the electronic states", "method": {"name": "r²SCAN, with Löwdin's projections of the states", "program": "our DFT code", "known_error": "In our tests on 61 crystals, our DFT code and VASP agreed within 0.05 eV on a centre and 1 point on a share nine times in ten, but another choice of orbitals often changes a share by 10 to 60% of itself, and typically moves a centre by 0.1 eV, or by 0.3 for an early metal's d and 0.7 for a metal's p."}, "notes": ["Our DFT code projects the states on free atoms' orbitals, made orthogonal by Löwdin's method, and our own script averages over energy, so counts and shares are approximate.", "A shell's centre is the mean energy of the middle 80% of its filled states, over all its element's atoms, and its marks are the means around their 10% and 90% points. Its count includes its share of the bonds, so a formally empty shell has one too.", "What a shell has below the lowest energy that is counted, as in the 2s bands of N, O and F, is left out, so its count can be short.", "Energies are from the Fermi level, and states are counted down to −12 eV. A shell may have gaps between its marks, so its centre is a mean and needn't be a level. Weight in a distant band can pull a mark far out, and the centre too.", "Densities of states are of both spins, and are converged to about 5%, except beside narrow peaks and in dips. Those at the Fermi level are averaged over about 0.1 eV, so beside a steep edge they take in its tail.", "The rest of the states lies in shells that aren't named, such as most elements' outer s, or in no orbital, as between the atoms. Most metals' empty p shells aren't projected on, so their neighbours' counts and shares take in part of that weight.", "The remaining notes are on the crystal's structure and ground state.", "r²SCAN can give a metal moments that are too large, or that the real one lacks, and can choose the wrong order."], "values": {"filled_shells": {"Tc 4d": {"electrons_per_atom": 4.7, "centre_eV": -5.9, "lower_mark_eV": -7.0, "upper_mark_eV": -2.0}, "N 2p": {"electrons_per_atom": 4.5, "centre_eV": -4.41, "lower_mark_eV": -6.6, "upper_mark_eV": -2.8}}, "states_at_the_fermi_level_per_eV_per_atom": 0.3, "mean_states_per_eV_per_atom_in_ranges_from_the_fermi_level": {"−1.5 to 0 eV": 0.083, "−0.3 to 0 eV": 0.26, "0 to 0.3 eV": 0.38, "0 to 1.5 eV": 0.28}, "shares_at_the_fermi_level_percent": {"Tc 4d": 47, "N 2p": 44, "the rest": 9}, "states_at_the_fermi_level_per_eV_per_atom_of_its_element": {"Tc 4d": 1.14, "N 2p": 0.26}}, "structure": {"cell": {"a": 6.708, "b": 5.8, "c": 5.246}, "sites": [["Mg", "2a", 0, 0.1566, 0], ["Mg", "4b", 0.2475, 0.3322, 0.4992], ["Tc", "2a", 0, 0.8289, 0.4916], ["N", "2a", 0, 0.1342, 0.5974], ["N", "2a", 0, 0.8218, 0.1404], ["N", "4b", 0.2304, 0.6801, 0.5981]], "relaxed_in": "r²SCAN", "starting_structure": "a calculated one from the Open Quantum Materials Database"}, "ground_state": {"method": "r²SCAN", "program": "our DFT code", "energy_above_hull_meV_per_atom": 3, "magnetic_order": "ferromagnetic"}, "notes_on_the_results": {"notes": ["Within 1.5 eV of the Fermi level the density of states, per eV and atom and averaged over about 0.1 eV, is highest (0.44) at +1.00 eV. It stays above half of that from +0.53 to +1.18 eV. Unaveraged, it is under 0.002, as in a gap or a very light band, from about −2.50 to −0.55 eV."]}, "run_times": {"this_property": ["Our DFT code, r²SCAN single point with density of states (16 atoms, 252 k-points, 1,560-point k-mesh for the density of states, spin-polarised): 3.1 min on 16 vCPUs (Intel Xeon)."]}}